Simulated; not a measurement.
{"formula": "C24H8O6", "space_group": "P2_1/c", "property": "Bader charges", "method": {"name": "r²SCAN+rVV10, with Bader's analysis of the density", "program": "our DFT code", "known_error": "In our tests on over 100 crystals, our DFT code's and VASP's mean charges of an element differed by 0.01 e in the median, and by about 0.3 e at most, in perchlorates, where our DFT code's match a calculation with all the electrons."}, "notes": ["Sites are numbered by element in the order of the structure's list, and are given only where an element's atoms differ by 0.05 e or more.", "A Bader charge is not an oxidation state: in a salt it's usually smaller, and in an alloy it also counts how the atoms share the space.", "Our own script averages the atoms' charges, and gives any maximum of the density on a bond between two like atoms of a non-metal or metalloid to those atoms."], "caution": "The crystal's structure or ground state is in some doubt; see the notes after the results.", "structure": {"cell": {"a": 3.656, "b": 18.827, "c": 10.668, "beta": 94.98}, "sites": [["C", "4e", -0.0074, 0.1949, 0.0671], ["C", "4e", 0.0673, 0.5749, 0.5154], ["C", "4e", 0.1317, 0.6476, 0.5271], ["C", "4e", 0.1281, 0.0483, 0.0961], ["C", "4e", 0.1982, 0.5254, 0.6144], ["C", "4e", 0.1858, 0.17, 0.1756], ["C", "4e", 0.2566, 0.0969, 0.192], ["C", "4e", 0.3216, 0.2205, 0.2717], ["C", "4e", 0.3883, 0.6225, 0.1038], ["C", "4e", 0.3891, 0.5482, 0.7263], ["C", "4e", 0.4788, 0.0001, 0.6815], ["C", "4e", 0.4584, 0.072, 0.302], ["H", "4e", 0.0592, 0.7513, 0.4436], ["H", "4e", 0.285, 0.6687, 0.6098], ["H", "4e", 0.3217, 0.019, 0.5973], ["H", "4e", 0.4424, 0.604, 0.7433], ["O", "4e", 0.1861, 0.6087, 0.0118], ["O", "4e", 0.2742, 0.2161, 0.767], ["O", "4e", 0.4745, 0.6939, 0.1234]], "relaxed_in": "r²SCAN+rVV10", "starting_structure": "a measured one from the Crystallography Open Database"}, "values": {"mean_charges_e": {"C": 0.25, "H": 0.12, "O": -1.18}, "charges_of_unlike_sites_e": {"C1": -0.01, "C2": -0.01, "C3": 0.0, "C4": 0.0, "C5": -0.01, "C6": -0.02, "C7": -0.01, "C8": 1.55, "C9": 1.55, "C10": 0.0, "C11": 0.01, "C12": -0.01, "O1": -1.2, "O2": -1.2, "O3": -1.14}, "mean_basin_volumes_Å3": {"C": 8.8, "H": 5.6, "O": 17.0}}, "ground_state": {"method": "r²SCAN+rVV10", "program": "our DFT code", "energy_above_hull_meV_per_atom": 198, "magnetic_order": "none"}, "notes_on_the_results": {"notes": ["The remaining notes are on the crystal's structure and ground state.", "In our tests on crystals of molecules, so narrow a gap in r²SCAN+rVV10 was typically 25 to 40% narrower than HSE06's, which may itself be too narrow."]}, "run_times": {"this_property": ["Our DFT code, r²SCAN+rVV10 single point with Bader charges (76 atoms, 54 k-points): 36 s on 16 vCPUs (AMD EPYC)."]}}